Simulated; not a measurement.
{"formula": "K5NaCe2(SO4)6", "space_group": "C2/m", "property": "refractive index and optical absorption", "method": {"name": "r²SCAN+U by independent particles, moved to HSE06's gap, without excitons, local fields, phonons or spin–orbit coupling", "program": "dft", "known_error": "We have no test on magnets, and in our tests on 54 other crystals with direct gaps over 1.2 eV, it missed the refractive index measured below the gap by 3% on average."}, "notes": ["Spin–orbit coupling, which is left out, splits a partly filled f shell, and may change the gap and this spectrum markedly.", "The onsets share the error of HSE06's gap. We have no test on such magnets, and in our tests on 44 magnetic insulators of 3d metals HSE06 missed the measured gap by 0.7 eV on average.", "Coordinates of k are in the reciprocal axes of the conventional cell.", "The remaining notes are on the crystal's structure and ground state.", "In our tests on UO₂, CeO₂ and CeF₃, the gap in r²SCAN+U was about 1 to 3 eV too narrow (against the measured gaps in Chen and Kaltsoyannis, J. Phys. Chem. C 126, 11426, 2022; Lukens et al., Chemical Science, 2023; and Itoh et al., Journal of Luminescence, 2009).", "r²SCAN+U can choose the wrong magnetic order, or give one to a crystal that really has none."], "caution": "Some of these results are doubtful; see the notes after them.", "values": {"refractive_index_at_long_wavelengths": 1.56, "electronic_permittivity": 2.42, "refractive_index_at_589_nm": 1.57, "refractive_index_at_589_nm_by_polarisation": {"at 25° from c": 1.55, "along b": 1.57, "at 45° from a": 1.58}, "birefringence_at_long_wavelengths": 0.02, "birefringence_at_589_nm": 0.021, "abbe_number": 94, "onset_of_direct_absorption_at_1_per_μm_eV": 6.97, "onset_above_band_gap_eV": 2.14, "onset_of_direct_absorption_at_10_per_μm_eV": 8.08, "direct_absorption_at_589_nm_per_μm": 0, "efficiency_of_an_ideal_solar_cell_0.5_μm_thick_by_direct_absorption_percent": 0.0}, "structure": {"cell": {"a": 9.212, "b": 16.353, "c": 7.726, "beta": 110.73}, "sites": [["K", "2a", 0, 0, 0], ["K", "8j", 0.2235, 0.3441, 0.6189], ["Na", "2c", 0, 0, 0.5], ["Ce", "4g", 0, 0.3571, 0], ["S", "4i", 0.4032, 0, 0.6928], ["S", "8j", 0.1256, 0.1649, 0.8167], ["O", "4i", 0.2687, 0, 0.5214], ["O", "4i", 0.3569, 0, 0.8599], ["O", "8j", -0.0011, 0.4253, 0.7061], ["O", "8j", 0.0174, 0.1, 0.7208], ["O", "8j", 0.0357, 0.2412, 0.8095], ["O", "8j", 0.2143, 0.1407, 0.011], ["O", "8j", 0.2435, 0.1805, 0.7291]], "relaxed_in": "r²SCAN+U (U = 1 eV on Ce)", "starting_structure": "a measured one from the Crystallography Open Database"}, "ground_state": {"method": "r²SCAN+U", "program": "dft", "energy_above_hull_meV_per_atom": 0, "magnetic_order": "ferromagnetic", "kind_of_order_is_decided_in_this_method": false}, "notes_on_the_results": {"notes": ["Every transition is moved up by 2.78 eV, which makes the least direct gap 4.83 eV, as in HSE06. That is also its band gap.", "The transition across r²SCAN+U's least direct gap, at the zone-boundary point k = (0, 1, 0), is forbidden or nearly so: its Kane energy 2|p|²/m is under 0.01 eV. No transition at that point up to 3.0 eV higher has a mean Kane energy of 1 eV.", "Direct absorption that is under 1 per μm, but can still matter in a thick piece, begins at the least direct gap of 4.83 eV.", "Some polarisation reaches 1 per μm at 6.95 eV, and at 7.13 eV all of them do, a spread of 0.17 eV. The first polarisation lies nearly perpendicular to the bc plane and the last at 6° from a, 20° apart. In between, the strongest absorption falls back to 1.8 per μm, at 7.12 eV.", "Up to 12 eV, the mean ε₂, smoothed by 0.1 eV, has peaks of 0.39 at 8.1 eV and 1.8 at 10.7 eV.", "The shift exceeds the gap that it corrects, so the strength of the absorption near the edge is uncertain. Where that absorption is strong, the index is uncertain too, even at long wavelengths. In a magnet one shift for all transitions is crude, and those within an ion's own shell, which colour many such crystals, are missing. Its magnetic order, with its orbitals, has less symmetry than the given structure, and so adds to any difference between polarisations. Domains, or warmth, would average that part out. r²SCAN+U misplaces the f levels of Ce, so the transitions from or to them are unreliable.", "The remaining notes are on the crystal's structure and ground state.", "The magnetic order is undecided, since the lowest states are too close to rank with confidence.", "An order of the f orbitals shifts atoms by up to 0.01 Å, which is averaged out in the structure that is given."]}, "run_times": {"this_property": ["HSE06 single point with band energies (38 atoms, 20 k-points, bands at 6 k-points, spin-polarised): 16 min on 32 vCPUs (AMD EPYC).", "r²SCAN+U single point with independent-particle optics, 2 runs (38 atoms, 80 k-points, spin-polarised): 6.2 min (1 k-point for the optics, 78 empty bands) and 80 min (139 empty bands, k·p interpolation between the k-points) on 16 vCPUs (AMD EPYC).", "Together these used 32 vCPU-hours."]}}